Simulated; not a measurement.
{"formula": "Hf3Rh2CuGaAl2", "space_group": "Amm2", "property": "Bader charges", "method": {"name": "r²SCAN, with Bader's analysis of the density", "program": "our DFT code", "known_error": "In our tests on over 100 crystals, our DFT code's and VASP's mean charges of an element differed by 0.01 e in the median, and by about 0.3 e at most, in perchlorates, where our DFT code's match a calculation with all the electrons."}, "notes": ["A Bader charge is not an oxidation state: in a salt it's usually smaller, and in an alloy it also counts how the atoms share the space.", "Our own script averages the atoms' charges, and gives any maximum of the density on a bond between two like atoms of a non-metal or metalloid to those atoms.", "Electrons between the atoms, as in an electride, count as an atom's unless the density has a maximum there.", "The values leave out spin–orbit coupling."], "structure": {"cell": {"a": 3.329, "b": 12.39, "c": 7.19}, "sites": [["Hf", "2a", 0, 0, 0], ["Hf", "4d", 0, 0.1983, 0.3979], ["Rh", "4e", 0.5, 0.1687, 0.0948], ["Cu", "2a", 0, 0, 0.5968], ["Ga", "2b", 0.5, 0, 0.3377], ["Al", "4e", 0.5, 0.1283, 0.7283]], "relaxed_in": "r²SCAN", "starting_structure": "a calculated one from the Open Quantum Materials Database"}, "values": {"mean_charges_e": {"Hf": 1.61, "Rh": -2.31, "Cu": -2.01, "Ga": -0.36, "Al": 1.07}, "mean_basin_volumes_Å3": {"Hf": 13.8, "Rh": 24.1, "Cu": 20.7, "Ga": 16.7, "Al": 10.6}}, "ground_state": {"method": "r²SCAN", "program": "our DFT code", "energy_above_hull_meV_per_atom": 16, "magnetic_order": "none"}, "run_times": {"this_property": ["Our DFT code, r²SCAN single point with Bader charges (9 atoms, 600 k-points): 71 s on 4 vCPUs (AMD EPYC)."]}}